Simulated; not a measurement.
{"formula": "SrCa2Au", "space_group": "P4mm", "property": "Bader charges", "method": {"name": "r²SCAN, with Bader's analysis of the density", "program": "our DFT code", "known_error": "In our tests on over 100 crystals, our DFT code's and VASP's mean charges of an element differed by 0.01 e in the median, and by about 0.3 e at most, in perchlorates, where our DFT code's match a calculation with all the electrons."}, "notes": ["Sites are numbered by element in the order of the structure's list, and are given only where an element's atoms differ by 0.05 e or more.", "A Bader charge is not an oxidation state: in a salt it's usually smaller, and in an alloy it also counts how the atoms share the space.", "Our own script averages the atoms' charges, and gives any maximum of the density on a bond between two like atoms of a non-metal or metalloid to those atoms.", "The values leave out spin–orbit coupling."], "caution": "Some of these results are doubtful; see the notes after them.", "structure": {"cell": {"a": 3.787, "c": 9.791}, "sites": [["Sr", "1a", 0, 0, 0], ["Ca", "1a", 0, 0, 0.3601], ["Ca", "1b", 0.5, 0.5, 0.6646], ["Au", "1b", 0.5, 0.5, 0.1962]], "relaxed_in": "r²SCAN", "starting_structure": "a calculated one from the Alexandria database"}, "values": {"mean_charges_e": null}, "ground_state": {"method": "r²SCAN", "program": "our DFT code", "energy_above_hull_meV_per_atom": 79, "magnetic_order": "ferromagnetic", "kind_of_order_is_decided_in_this_method": false}, "notes_on_the_results": {"notes": ["A run for this analysis departs from the ground state's: a moment differs by 0.15 μB. So one of the two isn't converged, or they are in different states. For that reason its figures, which follow, don't count as the crystal's values.", "Bader charges, in e, as each element's mean: Sr +1.14, Ca +0.39 and Au −1.93.", "Where an element's atoms differ, their charges by site are: Ca1 +0.95 and Ca2 −0.17.", "The atoms' regions have mean volumes, in Å³, of: Sr 25.2, Ca 35.8 and Au 43.6.", "The remaining notes are on the crystal's structure and ground state.", "Another structure of this formula, one from Alexandria in space group Pnma, lies 58 meV per atom below the crystal.", "The magnetic order is undecided, since a rougher run with opposed spins, which are slight within the atomic spheres, ended near or below parallel spins and wasn't followed up. DFT often gives a metal weak moments that the real one lacks, so this one's may not be real."]}, "run_times": {"this_property": ["Our DFT code, r²SCAN single point with Bader charges (4 atoms, 1,568 k-points, spin-polarised): 2.6 min on 4 vCPUs (Intel Xeon)."]}}